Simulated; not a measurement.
{"formula": "K4Au2BiAs", "space_group": "Amm2", "property": "electric field gradients and quadrupole couplings", "method": {"name": "r²SCAN+rVV10", "program": "dft", "known_error": "These runs use's own PAW data, which differ from the ground state's."}, "notes": ["Spin–orbit coupling is left out, which can move the gradients at and beside Au and Bi. In our tests it moved some heavy elements' by next to nothing, and Bi's in Bi₂Se₃ by over half.", "The remaining notes are on the crystal's structure and ground state.", "Without spin–orbit coupling, the gap in r²SCAN+rVV10 of a compound of Pb, Bi or Po can be far wider than the real one, as it is in PbTe and Bi₂Te₃.", "With spin–orbit coupling a gap in r²SCAN+rVV10 is usually too narrow, so it needn't be nearer the real one than the gap without."], "caution": "Some of these results are doubtful; see the notes after them.", "structure": {"cell": {"a": 6.43, "b": 10.211, "c": 7.705}, "sites": [["K", "4d", 0, 0.1646, 0], ["K", "4e", 0.5, 0.178, 0.3267], ["Au", "4c", 0.2677, 0, 0.6855], ["Bi", "2a", 0, 0, 0.4093], ["As", "2b", 0.5, 0, 0.9461]], "relaxed_in": "r²SCAN+rVV10", "starting_structure": "a calculated one from the Open Quantum Materials Database"}, "values": {"sites": {"K1": {"Vzz_1e21_V_per_m2": 0.43, "asymmetry": 0.87, "isotope": "39K", "quadrupole_coupling_size_MHz": 0.627, "highest_NQR_line_MHz": 0.351}, "K2": {"Vzz_1e21_V_per_m2": -1.2, "asymmetry": 0.32, "isotope": "39K", "quadrupole_coupling_size_MHz": 1.74, "highest_NQR_line_MHz": 0.886}, "Au": {"Vzz_1e21_V_per_m2": -46.6, "asymmetry": 0.09, "isotope": "197Au", "quadrupole_coupling_size_MHz": 617, "highest_NQR_line_MHz": 309}, "Bi": {"Vzz_1e21_V_per_m2": -35.7, "asymmetry": 0.05, "Vzz_axis": "along b", "isotope": "209Bi", "quadrupole_coupling_size_MHz": 364, "highest_NQR_line_MHz": 60.7}, "As": {"Vzz_1e21_V_per_m2": -10.2, "asymmetry": 0.22, "isotope": "75As", "quadrupole_coupling_size_MHz": 76.8, "highest_NQR_line_MHz": 38.7}}}, "ground_state": {"method": "r²SCAN+rVV10", "program": "dft", "energy_above_hull_meV_per_atom": 8, "magnetic_order": "none"}, "notes_on_the_results": {"notes": ["The gradients are for atoms at rest. Vzz is the tensor's principal value of largest size. A coupling is the size of eQVzz/h, for the isotope's tabulated quadrupole moment Q (Stone, IAEA, INDC(NDS)-0833, 2021, and for Bi arXiv:2503.19488). A site's number counts its element's sites in the structure's order.", "By Löwdin's projections in the DFT code, Bi's p orbital along the axis of Vzz holds 1.63 electrons, and the two across it 1.38 each on average. These counts move charge from anions to cations, so they compare only between sites with like neighbours, and to about 0.03 electron. In our tests such counts followed large changes of a gradient, but not always those of about 10%.", "The gradient at Au is less sure than the known error says. Those of linear gold(I) were 11 to 38% too small, and those of square-planar gold(III) up to 1.9 mm/s off, most of all where the measured one is near zero.", "Where the asymmetry is near 1, Vzz's sign and axis say little."]}, "run_times": {"this_property": ["r²SCAN+rVV10 single point with electric field gradients (8 atoms, 144 k-points): 22 s on 4 vCPUs (Intel Xeon).", "r²SCAN+rVV10 single point (8 atoms, 144 k-points): 65 s on 4 vCPUs (Intel Xeon).", "Together these used 5.8 vCPU-minutes."]}}